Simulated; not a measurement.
{"formula": "Ac2MgMnS5", "space_group": "Cmc2_1", "property": "magnetic ordering temperature, exchange couplings and magnons", "method": {"name": "r²SCAN linear response, with a classical Monte Carlo", "program": "The DFT code and UppASD 6.0.2", "known_error": "On insulators it came within a fifth of the measured ordering temperature for 10 of 16 in our first test, but within a quarter for only 3 of 11 in a second, where it gave 0.5 to 5 times the measured one."}, "notes": ["The spins are turned slightly, with all the electrons free to relax, and the energy is mapped on E = −Σ J e·e over pairs of unit vectors, so a positive J favours parallel spins.", "The magnons are from linear spin-wave theory without anisotropy.", "The response is on a k-mesh of 24 points, with 372 empty bands and a smearing of 0.05 eV.", "The Curie–Weiss temperature is much rougher than an ordering temperature, and can have the wrong sign where couplings compete.", "A coupling's neighbours are the number of such pairs that an atom of its first site has, on average.", "With the same couplings, quantum spins S would have mean-field and Curie–Weiss temperatures (S + 1)/S times as large as these classical ones.", "For Cr, Mn, Fe and Ni, r²SCAN's couplings are about 1.1 to 1.7 times too strong (judging by Alaei et al., arXiv:2504.15764). Classical spins order too low, which partly hides that in the temperature.", "The values leave out spin–orbit coupling.", "The remaining notes are on the crystal's structure and ground state.", "r²SCAN can choose the wrong magnetic order, or give one to a crystal that really has none."], "caution": "Some of these results are doubtful; see the notes after them.", "values": {"neel_temperature_K": 42, "mean_field_temperature_K": 216, "curie_weiss_temperature_K": -225, "model_keeps_the_order": true, "magnon_bandwidth_meV": 23, "fastest_magnon_speed_km_per_s": 15, "slowest_magnon_speed_km_per_s": 0.85, "mean_spins_with_what_they_induce_μB": {"Mn": 4.91}, "chief_couplings": [{"pair": "Mn–Mn", "distance_Å": 4.12, "neighbours": 2, "spins": "opposed", "J_meV": -26.6}, {"pair": "Mn–Mn", "distance_Å": 6.28, "neighbours": 2, "spins": "parallel", "J_meV": -0.46}, {"pair": "Mn–Mn", "distance_Å": 7.51, "neighbours": 4, "spins": "opposed", "J_meV": -0.8}, {"pair": "Mn–Mn", "distance_Å": 8.78, "neighbours": 4, "spins": "half opposed", "J_meV": -0.15}]}, "structure": {"cell": {"a": 4.116, "b": 17.062, "c": 11.919}, "sites": [["Mg", "4a", 0, 0.2056, 0], ["Mn", "4a", 0, 0.4416, 0.4439], ["Ac", "4a", 0, 0.1154, 0.6753], ["Ac", "4a", 0, 0.1321, 0.291], ["S", "4a", 0, 0.0513, 0.0394], ["S", "4a", 0, 0.29, 0.6446], ["S", "4a", 0, 0.3113, 0.3501], ["S", "4a", 0, 0.3537, 0.9881], ["S", "4a", 0, 0.4976, 0.7638]], "relaxed_in": "r²SCAN", "starting_structure": "a calculated one from the Alexandria database"}, "ground_state": {"method": "r²SCAN", "program": "dft", "energy_above_hull_meV_per_atom": 2, "magnetic_order": "antiferromagnetic"}, "notes_on_the_results": {"notes": ["In this calculation it is an insulator.", "All of one atom's couplings add up to: Mn +55.8 meV. In such a sum each counts as positive where it favours this order. The model fades them out between 7 and 14 Å, and each sum is of the faded ones, though the chief couplings are given whole. In the model, parallel spins lie 57 meV per spin above this order, with the structure held.", "In the model this order is stable against every small turn, so no spiral, canting or other order lies lower.", "In one direction its order has next to no stiffness, since its layers or chains are hardly coupled or since couplings cancel, and a lone layer or chain of such spins never quite orders. So the Monte Carlo's figure is only an estimate: the temperature at which the order spreads across the finite sample that was simulated, or across one of its layers. Whether and where the real crystal orders would depend on its anisotropy and on quantum fluctuations, which are left out.", "The remaining notes are on the crystal's structure and ground state.", "Without a U, the gap in r²SCAN of a compound with moments on an open d shell can be several times too narrow."]}, "run_times": {"this_property": ["r²SCAN single point (36 atoms, 20 k-points, spin-polarised, light settings): 56 s on 16 vCPUs (Intel Xeon).", "r²SCAN single point with exchange couplings (36 atoms, 24 k-points, spin-polarised): 15 min on 32 vCPUs (Intel Xeon).", "UppASD, classical Heisenberg Monte Carlo temperature scan with the model's ground state and spin waves (4 spins and 116 couplings per cell, supercells of some thousands of spins): 45 s on 16 vCPUs (AMD EPYC).", "Together these used 8.5 vCPU-hours."]}}